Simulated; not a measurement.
{"formula": "W2CoPt8", "space_group": "C2/m", "property": "relaxed structure and formation energy", "method": {"name": "r²SCAN", "program": "our DFT code", "known_error": "On magnetic metals in our tests, it missed measured formation enthalpies by 0.08 eV per atom and volumes by 2% on average. Its competing phases and elements may have used any of our builds. Put on one zero, their energies agreed within 0.13 meV per atom in nine of ten, but about one magnetic run in fifty ended in another state."}, "notes": ["A learned potential took the relaxation's first steps, and DFT finished it. No distortion of lower symmetry was looked for, except any that an order of spins or orbitals brings, so the crystal may be unstable against one.", "The values with spin–orbit coupling rest on a further run, with no atom moved and the spins started along c. All the others leave it out. In our tests on six compounds, our DFT code and VASP differed by 0.01 eV per atom on average in the coupling's effect on the formation energy.", "The hull is built from a list of measured and predicted phases of these elements, in the same method. Most of those were relaxed by a learned potential and then loosely by DFT, which in a few left the potential's cell as it was.", "In our tests the cohesive energies of 22 transition metals missed by 0.4 eV per atom on average, and a compound carries its elements' errors in proportion.", "The states at the Fermi level are averaged over about 0.1 eV.", "A label such as Pt1 counts that element's sites, in the structure's order.", "The formation energy is relative to bcc W, ferromagnetic fcc Co (lower in r²SCAN than its usual form) and fcc Pt.", "Our list of phases has no other structure of this formula, so none was compared.", "r²SCAN puts the magnetic metals Cr, Fe and Co too low in energy beside many of their compounds, so one that has been made can seem unstable, most of all where that element is among its competing phases. In our tests, the formation energies of CoSb, Co₂P, Zr₂Co, HfCo₂, FeGe, FeSi and Cr₃Si lay about 0.1 to 0.2 eV per atom above measured ones, but those of Pt's alloys with Cr or Fe (CrPt₃, FePt, FePt₃ and Fe₃Pt) lay about as far below.", "r²SCAN can give a metal moments that are too large, or that the real one lacks, and can choose the wrong order."], "structure": {"cell": {"a": 14.131, "b": 3.893, "c": 6.233, "beta": 105.18}, "sites": [["W", "4i", 0.2735, 0, 0.359], ["Co", "2a", 0, 0, 0], ["Pt", "4i", 0.0956, 0, 0.454], ["Pt", "4i", 0.1814, 0, 0.9163], ["Pt", "4i", 0.3602, 0, 0.8074], ["Pt", "4i", 0.4529, 0, 0.2673]], "relaxed_in": "r²SCAN", "before_relaxation": {"source": "a calculated one from the Alexandria database", "space_group": "C2/m", "cell": {"a": 14.191, "b": 3.939, "c": 6.254, "beta": 105.42}, "sites": [["W", "4i", 0.2748, 0, 0.3585], ["Co", "2a", 0, 0, 0], ["Pt", "4i", 0.0953, 0, 0.45], ["Pt", "4i", 0.1806, 0, 0.9148], ["Pt", "4i", 0.3599, 0, 0.8081], ["Pt", "4i", 0.4534, 0, 0.2671]]}}, "values": {"formation_energy_eV_per_atom": -0.199, "energy_above_hull_meV_per_atom": 63, "cohesive_energy_eV_per_atom": 6.21, "band_gap_eV": 0.0, "states_at_fermi_level_per_eV_per_atom": 0.74, "unenhanced_sommerfeld_coefficient_mJ_per_K2_per_mol_of_atoms": 1.75, "density_g_per_cm3": 19.95, "volume_Å3_per_atom": 15.04, "magnetic_order": "ferromagnetic", "kind_of_order_is_decided_in_this_method": true, "net_moment_μB_per_formula_unit": 2.33, "formation_energy_with_spin_orbit_eV_per_atom": -0.179, "band_gap_with_spin_orbit_eV": 0.0, "states_at_fermi_level_with_spin_orbit_per_eV_per_atom": 0.73, "dimensions_of_bonding": 3, "is_polar": false, "nearest_neighbours_Å": {"Pt–Pt": 2.71, "W–Pt": 2.72, "Co–Pt": 2.75}, "neighbours": {"W": "10 Pt at 2.72 to 2.78 Å and 2 W at 2.82 Å [cuboctahedron]", "Co": "12 Pt (6 at 2.75, 2 at 2.80 and 4 at 2.81 Å) [cuboctahedron]", "Pt1": "8 Pt at 2.71 to 2.91 Å, 3 W at 2.73 Å and 1 Co at 2.80 Å [cuboctahedron]", "Pt2": "3 W (1 at 2.72 and 2 at 2.78 Å), 1 Co at 2.75 Å and 8 Pt at 2.75 to 2.82 Å [cuboctahedron]", "Pt3": "7 Pt at 2.71 to 2.82 Å, 3 W (2 at 2.72 and 1 at 2.74 Å) and 2 Co at 2.81 Å [cuboctahedron]", "Pt4": "1 W at 2.74 Å, 9 Pt at 2.75 to 2.86 Å and 2 Co at 2.75 Å [cuboctahedron]"}, "shortest_distances_of_other_pairs_Å": {"Co–Co": 3.89, "W–Co": 3.93}, "lowest_mixture_of_other_formulas": [{"formula": "WPt4", "space_group": "I4/m", "share_of_atoms": 0.455, "formation_energy_eV_per_atom": -0.276, "structure_is_by_analogy": true}, {"formula": "CoPt2", "space_group": "I4/mmm", "share_of_atoms": 0.273, "formation_energy_eV_per_atom": -0.152, "structure_is_from": "Alexandria"}, {"formula": "WPt2", "space_group": "Immm", "share_of_atoms": 0.273, "formation_energy_eV_per_atom": -0.348, "structure_is_from": "the Materials Project"}], "energy_above_that_mixture_meV_per_atom": 63}, "run_times": {"relaxation_and_ground_state": ["The learned potential PET-OMat, first guess at the structure, which DFT may not use (11 atoms): 13 s on 4 vCPUs (Intel Xeon).", "Our DFT code, r²SCAN single point, 2 runs (11 atoms): 19 s (200 k-points, light settings) and 35 s (72 k-points, spin-polarised) on 4 vCPUs (Intel Xeon).", "Our DFT code, r²SCAN single point, 15 runs (spin-polarised): from 12 s (11 atoms, 200 k-points, light settings) to 2.1 min (44 atoms, 60 k-points, light settings) on 16 vCPUs, summing to 11 min.", "Our DFT code, r²SCAN relaxation, 2 runs (spin-polarised): 38 s (11 atoms, 225 k-points, 5 steps) and 2.1 min (22 atoms, 294 k-points, 4 steps) on 16 vCPUs (Intel Xeon).", "Our DFT code, r²SCAN single point with band energies (11 atoms, 588 k-points, bands at 372 k-points, spin-polarised): 1.9 min on 16 vCPUs (Intel Xeon).", "Our DFT code, r²SCAN single point with density of states (11 atoms, 135 k-points, 1,080-point k-mesh for the density of states, spin-polarised): 28 s on 16 vCPUs (Intel Xeon).", "Our DFT code, r²SCAN+SOC single point with density of states (11 atoms, 135 k-points, 1,080-point k-mesh for the density of states): 1.8 min on 16 vCPUs (Intel Xeon).", "Together these used 4.8 vCPU-hours."]}}